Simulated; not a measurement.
{"formula": "Ba3V2O8", "space_group": "R-3m", "property": "relaxed structure and ground state", "method": {"name": "vdW-DF2", "program": "VASP 6.6.1", "in_general": "The crystal is relaxed with density functional theory in VASP, a plane-wave PAW code, using vdW-DF2, a nonlocal van der Waals functional, with spin. DFT starts from a learned potential's guess (PET-MAD or PET-OMat) where that lies near the starting structure, and from the starting structure too where the guess goes far. A few collinear magnetic orders are tried wherever a moment survives, and the relaxation keeps the starting symmetry unless such an order lowers it. All this is at 0 K, for perfectly ordered crystals, without zero-point energy, spin–orbit coupling or a Hubbard U. VASP gives the energies, forces and stresses, and our own optimiser moves the atoms and the cell, with the stress corrected for the finite cutoff."}, "values": {"volume_Å3_per_atom": 17.05, "density_g_per_cm3": 4.81, "formation_energy_eV_per_atom": -3.252, "band_gap_eV": 3.51, "least_direct_gap_eV": 3.67, "magnetic_order": "none"}, "structure": {"cell": {"a": 5.945, "c": 21.727}, "sites": [["Ba", "3a", 0, 0, 0], ["Ba", "6c", 0, 0, 0.2052], ["V", "6c", 0, 0, 0.4071], ["O", "6c", 0, 0, 0.3275], ["O", "18h", 0.1604, 0.8396, 0.5659]], "relaxed_in": "vdW-DF2", "starting_structure": "a measured one from the Crystallography Open Database", "before_relaxation": {"space_group": "R-3m", "cell": {"a": 5.773, "c": 21.339}, "sites": [["Ba", "3a", 0, 0, 0], ["Ba", "6c", 0, 0, 0.2051], ["V", "6c", 0, 0, 0.4073], ["O", "6c", 0, 0, 0.3282], ["O", "18h", 0.1616, 0.8384, 0.5655]]}}, "measured": ["Measured at an unlisted temperature: a = 5.773 Å and c = 21.339 Å (Solid State Sciences 10, 370, 2008; COD 9017819). The relaxed volume is 8.0% larger. In the measured cell, the relaxed fractional coordinates put every atom within 0.02 Å of its measured place."], "notes_on_the_results": {"notes": ["Relaxed Ba₃V₂O₈: space group R-3m, 13 atoms in the primitive cell, 17.05 Å³ per atom, 4.81 g/cm³", "Neighbours: Ba1 has 12 O (6 at 2.82 and 6 at 3.43 Å). Ba2 has 10 O (1 at 2.66, 3 at 2.88 and 6 at 3.03 Å). V has 4 O (1 at 1.73 and 3 at 1.75 Å) [VO₄ tetrahedron]. O1 has 1 V at 1.73 Å and 4 Ba (1 at 2.66 and 3 at 3.43 Å). O2 has 1 V at 1.75 Å and 4 Ba (1 at 2.82, 1 at 2.88 and 2 at 3.03 Å). The shortest Ba–V distance is 3.63 Å and Ba–Ba 3.82 Å.", "Formation energy: −3.252 eV per atom, from bcc Ba (space group Im-3m), bcc V (space group Im-3m) and O₂ molecules.", "Magnetism: no moments survive from a start with parallel spins.", "Band gap (vdW-DF2): 3.51 eV, indirect, from the zone-boundary point k = (0, 0, 1.5) to the zone-boundary point k = (0.5, 0, 0.5). The least direct gap is 3.67 eV, at a point near k = (0.36, 0, 1.12). Here k is in the reciprocal axes of the conventional cell."]}, "run_times": {"this_calculation": ["VASP, vdW-DF2 single point, 2 runs (13 atoms): 78 s (25 k-points, spin-polarised, light settings) and 1.8 min (108 k-points) on 16 vCPUs (AMD EPYC).", "The learned potential PET-OMat, finite-difference Hessian to precondition DFT's relaxation (13 atoms): 8 s on 4 vCPUs (Intel Xeon).", "VASP, vdW-DF2 relaxation (13 atoms, 25 k-points, 4 steps): 1.9 min on 16 vCPUs (AMD EPYC).", "VASP, vdW-DF2 single point with band energies (13 atoms, 50 k-points, bands at 129 k-points): 4.5 min on 16 vCPUs (AMD EPYC).", "Together these used 2.5 vCPU-hours."]}}